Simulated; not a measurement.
{"formula": "Ba2EuPuO6", "space_group": "P2_1/c", "property": "Bader charges", "method": {"name": "r²SCAN+U (U = 1 eV on Pu), with Bader's analysis of the density", "program": "our DFT code", "known_error": "In our tests on over 100 crystals, our DFT code's and VASP's mean charges of an element differed by 0.01 e in the median, and by about 0.3 e at most, in perchlorates, where our DFT code's match a calculation with all the electrons."}, "notes": ["A Bader charge is not an oxidation state: in a salt it's usually smaller, and in an alloy it also counts how the atoms share the space.", "Our own script averages the atoms' charges, and gives any maximum of the density on a bond between two like atoms of a non-metal or metalloid to those atoms.", "The values leave out spin–orbit coupling.", "The remaining notes are on the crystal's structure and ground state.", "r²SCAN puts Eu's filled 4f levels too high, which narrows the gap of a compound of divalent Eu or closes it, and its volume can be 5% too small. It also binds trivalent Eu too weakly, by about 0.6 eV for each Eu atom beyond its usual error, in our test against measurement.", "Beside the open 4f shell of trivalent Ce, Eu or Yb, the gap in r²SCAN+U usually opens at the 4f levels, and was 4 to 8 times too narrow in our tests on five oxides.", "r²SCAN+U can choose the wrong magnetic order, or give one to a crystal that really has none."], "caution": "The crystal's structure or ground state is in some doubt; see the notes after the results.", "values": {"mean_charges_e": {"Ba": 1.57, "Eu": 2.05, "Pu": 2.56, "O": -1.29}, "mean_basin_volumes_Å3": {"Ba": 24.0, "Eu": 14.8, "Pu": 14.4, "O": 14.9}}, "structure": {"cell": {"a": 6.215, "b": 6.164, "c": 10.676, "beta": 125.39}, "sites": [["Ba", "4e", 0.2563, 0.0162, 0.7502], ["Eu", "2a", 0, 0, 0], ["Pu", "2d", 0.5, 0, 0.5], ["O", "4e", 0.1855, 0.0144, 0.2599], ["O", "4e", 0.2786, 0.7219, 0.0383], ["O", "4e", 0.3226, 0.2378, 0.0422]], "relaxed_in": "r²SCAN+U (U = 1 eV on Pu)", "starting_structure": "a guess, made by putting other elements into another crystal's structure, and relaxing or resizing it with learned potentials"}, "ground_state": {"method": "r²SCAN+U", "program": "our DFT code", "energy_above_hull_meV_per_atom": 0, "magnetic_order": "antiferromagnetic"}, "notes_on_the_results": {"notes": ["The remaining notes are on the crystal's structure and ground state.", "Learned potentials relaxed some other structures of this formula and put them higher, and DFT didn't calculate them, so one may still be lower.", "The ground state's moments on plutonium are the spins alone, without the orbital moments that spin–orbit coupling brings. The real moments on plutonium, and their order, may be quite different, or they may vanish.", "Its Eu has a moment of about 6 μB, which marks it as trivalent, or nearly so. The real trivalent ion has no moment in its ground state, since its orbital moment, which is left out here, cancels its spin. r²SCAN+U also puts its one empty majority-spin 4f level at or just above the Fermi level, which closes any real gap or makes it far too narrow.", "The ground state's band edges weren't searched for again with spin–orbit coupling, so its gap with that may be too wide."]}, "run_times": {"this_property": ["Our DFT code, r²SCAN+U single point with Bader charges (40 atoms, 60 k-points, spin-polarised): 6.5 min on 16 vCPUs (Intel Xeon)."]}}